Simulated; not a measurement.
{"formula": "ZrW14Mo", "space_group": "Cmmm", "property": "relaxed structure and formation energy", "method": {"name": "r²SCAN", "program": "dft", "known_error": "On alloys and other crystals with few anions or none in our tests, it missed measured formation enthalpies by 0.05 eV per atom and volumes by 1.5% on average. Its competing phases and elements may have used any of our builds. Put on one zero, their energies agreed within 0.13 meV per atom in nine of ten, but about one magnetic run in fifty ended in another state."}, "notes": ["A learned potential took the relaxation's first steps, and DFT finished it. No distortion of lower symmetry was looked for, except any that an order of spins or orbitals brings, so the crystal may be unstable against one.", "The values with spin–orbit coupling rest on a further run, with no atom moved. All the others leave it out.", "The hull is built from a list of measured and predicted phases of these elements, in the same method. Most of those were relaxed by a learned potential and then loosely by DFT, which in a few left the potential's cell as it was.", "In our tests the cohesive energies of 22 transition metals missed by 0.4 eV per atom on average, and a compound carries its elements' errors in proportion.", "The states at the Fermi level are averaged over about 0.1 eV.", "A label such as W1 counts that element's sites, in the structure's order.", "The formation energy is relative to ω-Zr (lower in r²SCAN than its usual form), bcc W and bcc Mo.", "Our list of phases has no other structure of this formula, so none was compared."], "values": {"formation_energy_eV_per_atom": 0.02, "energy_above_hull_meV_per_atom": 47, "cohesive_energy_eV_per_atom": 7.66, "band_gap_eV": 0.0, "states_at_fermi_level_per_eV_per_atom": 0.38, "unenhanced_sommerfeld_coefficient_mJ_per_K2_per_mol_of_atoms": 0.89, "density_g_per_cm3": 17.74, "volume_Å3_per_atom": 16.15, "magnetic_order": "none", "formation_energy_with_spin_orbit_eV_per_atom": 0.024, "band_gap_with_spin_orbit_eV": 0.0, "states_at_fermi_level_with_spin_orbit_per_eV_per_atom": 0.35, "dimensions_of_bonding": 3, "is_polar": false, "nearest_neighbours_Å": {"W–W": 2.71, "W–Mo": 2.76, "Zr–W": 2.76}, "neighbours": {"Zr": "12 W (4 at 2.76, 4 at 2.80 and 4 at 3.20 Å) and 2 Mo at 3.18 Å", "W1, W2 and W4": "14 W (8 at 2.71 to 2.76 and 6 at 3.15 to 3.18 Å)", "W3": "2 Zr at 2.76 Å, 2 Mo at 2.76 Å and 10 W (4 at 2.77, 2 at 3.18 and 4 at 3.22 Å)", "W5": "12 W (4 at 2.75, 4 at 2.77 and 4 at 3.18 Å), 1 Zr at 3.20 Å and 1 Mo at 3.20 Å", "W6": "12 W (6 at 2.71 to 2.77 and 6 at 3.15 to 3.22 Å), 1 Mo at 2.79 Å and 1 Zr at 2.80 Å", "Mo": "12 W (4 at 2.76, 4 at 2.79 and 4 at 3.20 Å) and 2 Zr at 3.18 Å"}, "lowest_mixture_of_other_formulas": [{"formula": "W7Mo", "space_group": "R-3m", "share_of_atoms": 0.5, "formation_energy_eV_per_atom": -0.003, "structure_is_from": "Alexandria"}, {"formula": "W", "share_of_atoms": 0.312}, {"formula": "ZrW2", "space_group": "Fd-3m", "share_of_atoms": 0.188, "formation_energy_eV_per_atom": -0.135, "structure_is_from": "the Materials Project"}], "energy_above_that_mixture_meV_per_atom": 47}, "structure": {"cell": {"a": 6.364, "b": 9.012, "c": 9.014}, "sites": [["Zr", "2a", 0, 0, 0], ["W", "2c", 0.5, 0, 0.5], ["W", "2d", 0, 0, 0.5], ["W", "4e", 0.25, 0.25, 0], ["W", "4f", 0.25, 0.25, 0.5], ["W", "8n", 0, 0.25, 0.2517], ["W", "8o", 0.2526, 0, 0.255], ["Mo", "2b", 0.5, 0, 0]], "relaxed_in": "r²SCAN", "before_relaxation": {"source": "a calculated one from the Alexandria database", "space_group": "Cmmm", "cell": {"a": 6.408, "b": 9.038, "c": 9.069}, "sites": [["Zr", "2a", 0, 0, 0], ["W", "2c", 0.5, 0, 0.5], ["W", "2d", 0, 0, 0.5], ["W", "4e", 0.25, 0.25, 0], ["W", "4f", 0.25, 0.25, 0.5], ["W", "8n", 0, 0.25, 0.2515], ["W", "8o", 0.2526, 0, 0.2547], ["Mo", "2b", 0.5, 0, 0]]}}, "notes_on_the_results": {"notes": ["No lower state came from starting with parallel spins."]}, "run_times": {"relaxation_and_ground_state": ["The learned potential PET-MAD, first guess at the structure, which DFT may not use (16 atoms): 15 s on 4 vCPUs (AMD EPYC).", "r²SCAN single point, 2 runs (16 atoms): 25 s (32 k-points, spin-polarised) and 33 s (144 k-points, light settings) on 4 vCPUs (Intel Xeon).", "r²SCAN single point, 3 runs (16 atoms): from 10 s (144 k-points, spin-polarised, light settings) to 39 s (864 k-points) on 16 vCPUs (Intel Xeon), summing to 62 s.", "r²SCAN relaxation, 2 runs (16 atoms): 17 s (144 k-points, 5 steps) and 34 s (864 k-points, 4 steps) on 16 vCPUs (Intel Xeon).", "r²SCAN single point with band energies (16 atoms, 180 k-points, bands at 154 k-points): 35 s on 16 vCPUs (Intel Xeon).", "r²SCAN single point with density of states (16 atoms, 108 k-points, 864-point k-mesh for the density of states): 24 s on 16 vCPUs (Intel Xeon).", "r²SCAN+SOC single point with density of states (16 atoms, 108 k-points, 864-point k-mesh for the density of states): 91 s on 16 vCPUs (Intel Xeon).", "Together these used 75 vCPU-minutes."]}}